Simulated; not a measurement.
{"formula": "La4AgIn3", "space_group": "P4/mmm", "property": "electric field gradients and quadrupole couplings", "method": {"name": "r²SCAN", "program": "dft", "known_error": "In our tests on 74 crystals, none a known magnet or with a U, 83 quadrupole couplings lay typically 10% from the measured ones, but small ones can be far off, and in four salts with nearly degenerate d orbitals Fe's Mössbauer splittings were mostly 1.6 to 3 times too large."}, "notes": ["The gradients are for atoms at rest. Vzz is the tensor's principal value of largest size. A coupling is the size of eQVzz/h, for the isotope's tabulated quadrupole moment Q (Stone, IAEA, INDC(NDS)-0833, 2021). A site's number counts its element's sites in the structure's order.", "Spin–orbit coupling is left out, which can move the gradients at and beside In. In our tests it moved some heavy elements' by next to nothing, and Bi's in Bi₂Se₃ by over half.", "The gradients are those of the magnetic state, whose order, uneven filling of the orbitals or slight distortion can give a site a gradient or an asymmetry that the structure's symmetry forbids. Where it makes a site's atoms differ, the largest is given. An NQR line leaves out the hyperfine field of that order, which would split it."], "caution": "Some of these results are doubtful; see the notes after them.", "values": {"sites": {"La1": {"Vzz_1e21_V_per_m2": -3.67, "asymmetry": 0.0, "isotope": "139La", "quadrupole_coupling_size_MHz": 18.3, "highest_NQR_line_MHz": 3.92}, "La2": {"Vzz_1e21_V_per_m2": -5.83, "asymmetry": 0.0, "isotope": "139La", "quadrupole_coupling_size_MHz": 29.0, "highest_NQR_line_MHz": 6.22}, "Ag": {"Vzz_1e21_V_per_m2": 2.55, "asymmetry": 0.0}, "In1": {"Vzz_1e21_V_per_m2": -9.72, "asymmetry": 0.0, "Vzz_axis": "along c", "isotope": "115In", "quadrupole_coupling_size_MHz": 181, "highest_NQR_line_MHz": 30.2}, "In2": {"Vzz_1e21_V_per_m2": -10.5, "asymmetry": 0.0, "Vzz_axis": "along c", "isotope": "115In", "quadrupole_coupling_size_MHz": 196, "highest_NQR_line_MHz": 32.6}}}, "structure": {"cell": {"a": 3.754, "c": 17.074}, "sites": [["La", "2g", 0, 0, 0.1163], ["La", "2g", 0, 0, 0.3714], ["Ag", "1c", 0.5, 0.5, 0], ["In", "1d", 0.5, 0.5, 0.5], ["In", "2h", 0.5, 0.5, 0.2407]], "relaxed_in": "r²SCAN", "starting_structure": "a calculated one from the Alexandria database"}, "ground_state": {"method": "r²SCAN", "program": "dft", "energy_above_hull_meV_per_atom": 21, "magnetic_order": "ferrimagnetic", "kind_of_order_is_decided_in_this_method": false}, "notes_on_the_results": {"notes": ["By Löwdin's projections, In1's p orbital along the axis of Vzz holds 0.81 electrons, and the two across it 0.68 each on average; In2's p orbital along the axis of Vzz holds 0.84 electrons, and the two across it 0.68 each on average. These counts move charge from anions to cations, so they compare only between sites with like neighbours, and to about 0.03 electron. In our tests an imbalance of under 0.2 electron followed the gradient poorly.", "At La1, La2 and Ag, a coarser mesh of k-points may change the gradient by up to a quarter, or by 0.04 × 10²¹ V/m² where it is small.", "The remaining notes are on the crystal's structure and ground state.", "The magnetic order is undecided, since the lowest states are too close to rank with confidence. DFT often gives a metal weak moments that the real one lacks, so this one's may not be real."]}, "run_times": {"this_property": ["r²SCAN single point with electric field gradients, 2 runs (8 atoms, spin-polarised): 54 s (864 k-points) and 59 s (1,734 k-points) on 16 vCPUs (AMD EPYC).", "r²SCAN single point (8 atoms, 507 k-points, spin-polarised): 31 s on 16 vCPUs (AMD EPYC).", "Together these used 38 vCPU-minutes."]}}